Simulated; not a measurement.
{"formula": "CsRbGeSeS2", "space_group": "C2/m", "property": "spin–orbit splittings at the band edges", "method": {"name": "r²SCAN with spin–orbit coupling", "program": "dft", "known_error": "In our tests on 11 semiconductors with no atom heavier than tellurium, r²SCAN's split-off energies were typically 5% under the measured ones (in Carrier and Wei, arXiv:cond-mat/0403409), while its gaps are usually too narrow, and its spin splittings have had only one test against measurement (Sakano et al., arXiv:1205.3005)."}, "notes": ["The bands, and so the gap, were made self-consistent with spin–orbit coupling, with no atom moved.", "The crystal has an inversion, which with time reversal keeps every level twofold, so no band's spins are split.", "Coordinates of k are in the reciprocal axes of the conventional cell.", "The remaining notes are on the crystal's structure and ground state.", "The gap in r²SCAN+rVV10 is typically 20 to 30% too narrow, by our tests."], "structure": {"cell": {"a": 13.922, "b": 7.115, "c": 10.045, "beta": 127.04}, "sites": [["Cs", "4i", 0.196, 0, 0.8115], ["Rb", "4i", 0.4148, 0, 0.6483], ["Ge", "4i", 0.1185, 0, 0.1856], ["Se", "4i", 0.3051, 0, 0.2431], ["S", "4g", 0, 0.2363, 0], ["S", "4i", 0.1149, 0, 0.3969]], "relaxed_in": "r²SCAN+rVV10", "starting_structure": "a calculated one from the Open Quantum Materials Database"}, "values": {"r²SCAN_gap_without_the_coupling_eV": 2.4, "r²SCAN_gap_with_the_coupling_eV": 2.39, "valence_top_at": "Γ", "conduction_bottom_at": "zone-boundary point k = (1, 0, −0.5)", "valence_spin_splitting_meV": 0, "valence_spin_splitting_coefficient_α_eV_Å": 0, "conduction_spin_splitting_meV": 0, "conduction_spin_splitting_coefficient_α_eV_Å": 0}, "ground_state": {"method": "r²SCAN+rVV10", "program": "dft", "energy_above_hull_meV_per_atom": 6, "magnetic_order": "none"}, "notes_on_the_results": {"notes": ["Without the coupling, neither edge is a threefold level that lies clear of the other bands, so no split-off energy is given."]}, "run_times": {"this_property": ["r²SCAN single point, 2 runs (12 atoms): 13 s (30 k-points) and 30 s (108 k-points) on 4 vCPUs (Intel Xeon).", "r²SCAN single point with band energies (12 atoms, 30 k-points, bands at 62 k-points): 10 s on 16 vCPUs (Intel Xeon).", "r²SCAN single point with band energies (12 atoms, 30 k-points, bands at 10 k-points): 30 s on 4 vCPUs (Intel Xeon).", "r²SCAN+SOC single point with band energies (12 atoms, 30 k-points, with a search for the band edges over many further k-points): 38 s on 16 vCPUs (Intel Xeon).", "Together these used 18 vCPU-minutes."]}}